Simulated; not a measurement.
{"material": "amorphous Y₀.₆B₀.₄O₀.₉₁N₀.₃₉ on GaN", "family": "amorphous insulators on GaN and silicon carbide", "design": {"channel": "GaN", "host": "Y", "guest": "B", "share": 0.4, "nitrogen": 0.3}, "what": "one periodic stack of amorphous Y₀.₆B₀.₄O₀.₉₁N₀.₃₉ and GaN(0001), with two interfaces", "formula": "Ga120Y30B20H18N142O51", "method": "Quenched from the melt with the learned potential PET-MAD, and partly relaxed in r²SCAN with the channel's inner planes held. The barriers use this stack's line-up, HSE06 edges for the channel, and dielectric-dependent PBE0 edges for the vibrating glass. The channel is two mirrored halves, whose backs are capped with hydrogen and face each other across a gap.", "check_against_measurements": {"summary": "Barriers for holes were compared with 18 photoemission values from three groups, mostly of simple oxides on GaN. A change of insulator within one group's values was 0.63 eV off, against 1.03 eV for predicting no change, but among the metal oxides alone it was hardly better than predicting no change. Barriers for electrons failed the same check (1.6 eV off, no better than no change), and oxynitrides, the interface's own dipole and the other properties are unchecked.", "properties": {"barrier for holes": {"bar": "missed, with an error in a change of 0.63 eV, where 0.5 was allowed and predicting no change gives 1.03", "least_change_taken_as_resolved": "0.65 eV"}}, "failed": {"barrier for electrons": "an error in a change of 1.63 eV, against a bar of 0.50 and 1.60 for predicting no change"}}, "known_limit": "Against 12 measured cases on GaN and SiC, ten of this method's conduction edges were within about 0.8 eV, as often high as low. MgO's was about 3 eV too low, and that of an oxide of Al and Ti 1.5 eV too high. So a change in the barrier for electrons between insulators was no better than predicting none.", "caveats": ["By our own rule, a cell is partly crystallised if its cations' strongest Bragg peak is over half a perfect crystal's. Glassy ones have 0.15 to 0.4 of it, and some lie between.", "The hybrid's gaps of these glasses can miss those of real films by about 2 eV either way. Silica's is 9.9 eV against a measured 8.9 (Afanas'ev and Stesmans, 2000), and MgO's barriers on GaN are 2.3 eV for holes and 0.1 for electrons, against a measured 1.2 and 2.8 (Supardan and colleagues, 2019)."], "quench_ps": 13.8, "partly_crystallised": false, "strongest_bragg_peak_of_the_cations": 0.293, "barriers_ev": {"electrons": 1.054, "holes": 0.658}, "r2scan_gap_at_one_k_point_ev": 0.982, "largest_force_left_ev_angstrom": 0.282, "structure_from_learned_potential": {"lattice_angstrom": [[9.567, 5.524, 0.0], [-9.567, 5.524, 0.0], [0.0, 0.0, 47.162]], "sites_fractional": [["Ga", 0.0041, 0.5128, 0.5968], ["Ga", 0.1656, 0.8385, 0.592], ["Ga", 0.9814, 0.9726, 0.5981], ["Ga", 0.1562, 0.3229, 0.5952], ["Ga", 0.3328, 0.664, 0.5928], ["Ga", 0.3266, 0.1633, 0.5926], ["Ga", 0.4973, 0.5071, 0.5951], ["Ga", 0.6727, 0.8314, 0.6003], ["Ga", 0.4888, 0.9903, 0.5964], ["Ga", 0.6675, 0.3282, 0.5964], ["Ga", 0.8358, 0.684, 0.596], ["Ga", 0.8295, 0.1687, 0.5898], ["N", 0.1694, 0.6709, 0.5814], ["N", 0.3337, 0.0018, 0.5792], ["N", 0.1529, 0.1532, 0.5826], ["N", 0.3233, 0.4911, 0.5811], ["N", 0.5003, 0.8315, 0.5817], ["N", 0.4977, 0.3357, 0.5834], ["N", 0.6619, 0.6671, 0.5807], ["N", 0.8301, 0.0013, 0.5829], ["N", 0.6585, 0.1585, 0.5809], ["N", 0.8328, 0.5066, 0.5837], ["N", 0.0032, 0.8312, 0.578], ["N", 0.9957, 0.3397, 0.5819], ["Ga", 0.1671, 0.6673, 0.5396], ["Ga", 0.334, 0.0, 0.5389], ["Ga", 0.1638, 0.1636, 0.5406], ["Ga", 0.3327, 0.4987, 0.5397], ["Ga", 0.5016, 0.8341, 0.5407], ["Ga", 0.5004, 0.3346, 0.5406], ["Ga", 0.6663, 0.6674, 0.5401], ["Ga", 0.8325, 0.9979, 0.5404], ["Ga", 0.664, 0.1651, 0.5394], ["Ga", 0.8335, 0.5021, 0.5412], ["Ga", 0.0, 0.8332, 0.5384], ["Ga", 0.0006, 0.3355, 0.5396], ["N", 0.0, 0.5, 0.5263], ["N", 0.1667, 0.8333, 0.5263], ["N", 0.0, 0.0, 0.5263], ["N", 0.1667, 0.3333, 0.5263], ["N", 0.3333, 0.6667, 0.5263], ["N", 0.3333, 0.1667, 0.5263], ["N", 0.5, 0.5, 0.5263], ["N", 0.6667, 0.8333, 0.5263], ["N", 0.5, 0.0, 0.5263], ["N", 0.6667, 0.3333, 0.5263], ["N", 0.8333, 0.6667, 0.5263], ["N", 0.8333, 0.1667, 0.5263], ["Ga", 0.0, 0.5, 0.4848], ["Ga", 0.1667, 0.8333, 0.4848], ["Ga", 0.0, 0.0, 0.4848], ["Ga", 0.1667, 0.3333, 0.4848], ["Ga", 0.3333, 0.6667, 0.4848], ["Ga", 0.3333, 0.1667, 0.4848], ["Ga", 0.5, 0.5, 0.4848], ["Ga", 0.6667, 0.8333, 0.4848], ["Ga", 0.5, 0.0, 0.4848], ["Ga", 0.6667, 0.3333, 0.4848], ["Ga", 0.8333, 0.6667, 0.4848], ["Ga", 0.8333, 0.1667, 0.4848], ["N", 0.1667, 0.6667, 0.4712], ["N", 0.3333, 1.0, 0.4712], ["N", 0.1667, 0.1667, 0.4712], ["N", 0.3333, 0.5, 0.4712], ["N", 0.5, 0.8333, 0.4712], ["N", 0.5, 0.3333, 0.4712], ["N", 0.6667, 0.6667, 0.4712], ["N", 0.8333, 1.0, 0.4712], ["N", 0.6667, 0.1667, 0.4712], ["N", 0.8333, 0.5, 0.4712], ["N", 0.0, 0.8333, 0.4712], ["N", 1.0, 0.3333, 0.4712], ["Ga", 0.1667, 0.6667, 0.4297], ["Ga", 0.3333, 1.0, 0.4297], ["Ga", 0.1667, 0.1667, 0.4297], ["Ga", 0.3333, 0.5, 0.4297], ["Ga", 0.5, 0.8333, 0.4297], ["Ga", 0.5, 0.3333, 0.4297], ["Ga", 0.6667, 0.6667, 0.4297], ["Ga", 0.8333, 1.0, 0.4297], ["Ga", 0.6667, 0.1667, 0.4297], ["Ga", 0.8333, 0.5, 0.4297], ["Ga", 0.0, 0.8333, 0.4297], ["Ga", 1.0, 0.3333, 0.4297], ["N", 0.0, 0.5, 0.4161], ["N", 0.1667, 0.8333, 0.4161], ["N", 0.0, 0.0, 0.4161], ["N", 0.1667, 0.3333, 0.4161], ["N", 0.3333, 0.6667, 0.4161], ["N", 0.3333, 0.1667, 0.4161], ["N", 0.5, 0.5, 0.4161], ["N", 0.6667, 0.8333, 0.4161], ["N", 0.5, 0.0, 0.4161], ["N", 0.6667, 0.3333, 0.4161], ["N", 0.8333, 0.6667, 0.4161], ["N", 0.8333, 0.1667, 0.4161], ["Ga", 0.0, 0.5, 0.3746], ["Ga", 0.1667, 0.8333, 0.3746], ["Ga", 0.0, 0.0, 0.3746], ["Ga", 0.1667, 0.3333, 0.3746], ["Ga", 0.3333, 0.6667, 0.3746], ["Ga", 0.3333, 0.1667, 0.3746], ["Ga", 0.5, 0.5, 0.3746], ["Ga", 0.6667, 0.8333, 0.3746], ["Ga", 0.5, 0.0, 0.3746], ["Ga", 0.6667, 0.3333, 0.3746], ["Ga", 0.8333, 0.6667, 0.3746], ["Ga", 0.8333, 0.1667, 0.3746], ["N", 0.1667, 0.6667, 0.3611], ["N", 0.3333, 1.0, 0.3611], ["N", 0.1667, 0.1667, 0.3611], ["N", 0.3333, 0.5, 0.3611], ["N", 0.5, 0.8333, 0.3611], ["N", 0.5, 0.3333, 0.3611], ["N", 0.6667, 0.6667, 0.3611], ["N", 0.8333, 1.0, 0.3611], ["N", 0.6667, 0.1667, 0.3611], ["N", 0.8333, 0.5, 0.3611], ["N", 0.0, 0.8333, 0.3611], ["N", 1.0, 0.3333, 0.3611], ["H", 0.3333, 1.0, 0.3394], ["H", 0.1667, 0.1667, 0.3394], ["H", 0.3333, 0.5, 0.3394], ["H", 0.5, 0.8333, 0.3394], ["H", 0.6667, 0.6667, 0.3394], ["H", 0.6667, 0.1667, 0.3394], ["H", 0.8333, 0.5, 0.3394], ["H", 0.0, 0.8333, 0.3394], ["H", 1.0, 0.3333, 0.3394], ["Ga", 0.9921, 0.4828, 0.9958], ["Ga", 0.1688, 0.8305, 0.0008], ["Ga", 0.0075, 0.008, 0.9976], ["Ga", 0.173, 0.3364, 0.0089], ["Ga", 0.3284, 0.6614, 0.9993], ["Ga", 0.35, 0.1683, 0.0033], ["Ga", 0.4926, 0.4984, 0.9952], ["Ga", 0.6623, 0.8485, 0.9987], ["Ga", 0.5156, 0.9935, 0.0008], ["Ga", 0.6694, 0.3364, 0.0028], ["Ga", 0.8362, 0.6729, 0.9997], ["Ga", 0.836, 0.1754, 0.9993], ["N", 0.159, 0.6581, 0.0127], ["N", 0.3418, 0.9953, 0.0125], ["N", 0.1776, 0.1681, 0.0128], ["N", 0.3384, 0.5017, 0.0152], ["N", 0.4918, 0.8221, 0.0163], ["N", 0.5053, 0.3429, 0.0146], ["N", 0.6651, 0.6728, 0.0089], ["N", 0.8413, 0.0072, 0.0121], ["N", 0.6681, 0.1694, 0.015], ["N", 0.8374, 0.5048, 0.0127], ["N", 0.0039, 0.8408, 0.0132], ["N", 0.0076, 0.3335, 0.0165], ["Ga", 0.1654, 0.664, 0.054], ["Ga", 0.3346, 0.9978, 0.055], ["Ga", 0.167, 0.1647, 0.0559], ["Ga", 0.3366, 0.503, 0.0561], ["Ga", 0.4987, 0.8314, 0.0561], ["Ga", 0.5014, 0.3364, 0.0555], ["Ga", 0.6656, 0.6674, 0.0533], ["Ga", 0.8345, 0.0012, 0.0541], ["Ga", 0.6668, 0.1667, 0.0557], ["Ga", 0.8355, 0.5013, 0.0545], ["Ga", 0.0004, 0.8344, 0.0547], ["Ga", 0.9992, 0.3341, 0.0567], ["N", 0.0, 0.5, 0.0686], ["N", 0.1667, 0.8333, 0.0686], ["N", 0.0, 0.0, 0.0686], ["N", 0.1667, 0.3333, 0.0686], ["N", 0.3333, 0.6667, 0.0686], ["N", 0.3333, 0.1667, 0.0686], ["N", 0.5, 0.5, 0.0686], ["N", 0.6667, 0.8333, 0.0686], ["N", 0.5, 0.0, 0.0686], ["N", 0.6667, 0.3333, 0.0686], ["N", 0.8333, 0.6667, 0.0686], ["N", 0.8333, 0.1667, 0.0686], ["Ga", 0.0, 0.5, 0.1101], ["Ga", 0.1667, 0.8333, 0.1101], ["Ga", 0.0, 0.0, 0.1101], ["Ga", 0.1667, 0.3333, 0.1101], ["Ga", 0.3333, 0.6667, 0.1101], ["Ga", 0.3333, 0.1667, 0.1101], ["Ga", 0.5, 0.5, 0.1101], ["Ga", 0.6667, 0.8333, 0.1101], ["Ga", 0.5, 0.0, 0.1101], ["Ga", 0.6667, 0.3333, 0.1101], ["Ga", 0.8333, 0.6667, 0.1101], ["Ga", 0.8333, 0.1667, 0.1101], ["N", 0.1667, 0.6667, 0.1237], ["N", 0.3333, 1.0, 0.1237], ["N", 0.1667, 0.1667, 0.1237], ["N", 0.3333, 0.5, 0.1237], ["N", 0.5, 0.8333, 0.1237], ["N", 0.5, 0.3333, 0.1237], ["N", 0.6667, 0.6667, 0.1237], ["N", 0.8333, 1.0, 0.1237], ["N", 0.6667, 0.1667, 0.1237], ["N", 0.8333, 0.5, 0.1237], ["N", 0.0, 0.8333, 0.1237], ["N", 1.0, 0.3333, 0.1237], ["Ga", 0.1667, 0.6667, 0.1652], ["Ga", 0.3333, 1.0, 0.1652], ["Ga", 0.1667, 0.1667, 0.1652], ["Ga", 0.3333, 0.5, 0.1652], ["Ga", 0.5, 0.8333, 0.1652], ["Ga", 0.5, 0.3333, 0.1652], ["Ga", 0.6667, 0.6667, 0.1652], ["Ga", 0.8333, 1.0, 0.1652], ["Ga", 0.6667, 0.1667, 0.1652], ["Ga", 0.8333, 0.5, 0.1652], ["Ga", 0.0, 0.8333, 0.1652], ["Ga", 1.0, 0.3333, 0.1652], ["N", 0.0, 0.5, 0.1788], ["N", 0.1667, 0.8333, 0.1788], ["N", 0.0, 0.0, 0.1788], ["N", 0.1667, 0.3333, 0.1788], ["N", 0.3333, 0.6667, 0.1788], ["N", 0.3333, 0.1667, 0.1788], ["N", 0.5, 0.5, 0.1788], ["N", 0.6667, 0.8333, 0.1788], ["N", 0.5, 0.0, 0.1788], ["N", 0.6667, 0.3333, 0.1788], ["N", 0.8333, 0.6667, 0.1788], ["N", 0.8333, 0.1667, 0.1788], ["Ga", 0.0, 0.5, 0.2203], ["Ga", 0.1667, 0.8333, 0.2203], ["Ga", 0.0, 0.0, 0.2203], ["Ga", 0.1667, 0.3333, 0.2203], ["Ga", 0.3333, 0.6667, 0.2203], ["Ga", 0.3333, 0.1667, 0.2203], ["Ga", 0.5, 0.5, 0.2203], ["Ga", 0.6667, 0.8333, 0.2203], ["Ga", 0.5, 0.0, 0.2203], ["Ga", 0.6667, 0.3333, 0.2203], ["Ga", 0.8333, 0.6667, 0.2203], ["Ga", 0.8333, 0.1667, 0.2203], ["N", 0.1667, 0.6667, 0.2339], ["N", 0.3333, 1.0, 0.2339], ["N", 0.1667, 0.1667, 0.2339], ["N", 0.3333, 0.5, 0.2339], ["N", 0.5, 0.8333, 0.2339], ["N", 0.5, 0.3333, 0.2339], ["N", 0.6667, 0.6667, 0.2339], ["N", 0.8333, 1.0, 0.2339], ["N", 0.6667, 0.1667, 0.2339], ["N", 0.8333, 0.5, 0.2339], ["N", 0.0, 0.8333, 0.2339], ["N", 1.0, 0.3333, 0.2339], ["H", 0.3333, 1.0, 0.2555], ["H", 0.1667, 0.1667, 0.2555], ["H", 0.3333, 0.5, 0.2555], ["H", 0.5, 0.8333, 0.2555], ["H", 0.6667, 0.6667, 0.2555], ["H", 0.6667, 0.1667, 0.2555], ["H", 0.8333, 0.5, 0.2555], ["H", 0.0, 0.8333, 0.2555], ["H", 1.0, 0.3333, 0.2555], ["N", 0.8618, 0.8232, 0.6254], ["O", 0.4523, 0.893, 0.8073], ["Y", 0.7543, 0.727, 0.7902], ["N", 0.3276, 0.7415, 0.8717], ["O", 0.9991, 0.5632, 0.9566], ["O", 0.7108, 0.5067, 0.6737], ["B", 0.1927, 0.2966, 0.759], ["O", 0.2995, 0.6946, 0.7518], ["O", 0.5617, 0.5319, 0.7927], ["O", 0.8876, 0.3084, 0.9707], ["B", 0.9337, 0.9706, 0.8552], ["N", 0.9809, 0.0602, 0.8337], ["Y", 0.5277, 0.8221, 0.8459], ["O", 0.5876, 0.0461, 0.8572], ["O", 0.8566, 0.0802, 0.7458], ["B", 0.3181, 0.0011, 0.6344], ["B", 0.4818, 0.6696, 0.6367], ["O", 0.3388, 0.6396, 0.6341], ["B", 0.0092, 0.6907, 0.9584], ["Y", 0.2464, 0.6854, 0.9197], ["Y", 0.9578, 0.7171, 0.8567], ["Y", 0.2668, 0.425, 0.6673], ["O", 0.3194, 0.1456, 0.8035], ["O", 0.2272, 0.9939, 0.7145], ["Y", 0.8291, 0.364, 0.9316], ["N", 0.1174, 0.2879, 0.6344], ["O", 0.4434, 0.8508, 0.6917], ["N", 0.108, 0.1478, 0.7593], ["Y", 0.1189, 0.5242, 0.7248], ["B", 0.9618, 0.0572, 0.755], ["O", 0.3864, 0.1503, 0.8694], ["Y", 0.1059, 0.9864, 0.7959], ["N", 0.6652, 0.2918, 0.6347], ["N", 0.1875, 0.8249, 0.8383], ["O", 0.2926, 0.6107, 0.6906], ["N", 0.0057, 0.389, 0.8518], ["Y", 0.0721, 0.3787, 0.8074], ["O", 0.0393, 0.5623, 0.636], ["B", 0.9237, 0.5645, 0.7743], ["B", 0.0309, 0.4345, 0.8776], ["N", 0.8498, 0.1652, 0.808], ["O", 0.9319, 0.7895, 0.8171], ["N", 0.4297, 0.4682, 0.9561], ["B", 0.3003, 0.1693, 0.8878], ["O", 0.7257, 0.3189, 0.8846], ["Y", 0.7253, 0.7234, 0.6618], ["O", 0.3945, 0.1823, 0.9642], ["N", 0.7038, 0.1253, 0.9257], ["N", 0.1984, 0.0513, 0.9057], ["B", 0.2104, 0.9254, 0.9068], ["Y", 0.2297, 0.7428, 0.6582], ["O", 0.7607, 0.5456, 0.8956], ["B", 0.855, 0.05, 0.8195], ["Y", 0.8481, 0.418, 0.6588], ["Y", 0.4074, 0.5835, 0.7718], ["Y", 0.738, 0.4842, 0.7187], ["O", 0.7329, 0.9133, 0.8173], ["B", 0.5213, 0.2706, 0.9505], ["N", 0.8817, 0.8784, 0.8767], ["B", 0.376, 0.5615, 0.9465], ["O", 0.6466, 0.1757, 0.7005], ["N", 0.8499, 0.6104, 0.7596], ["B", 0.6701, 0.0397, 0.9473], ["Y", 0.7653, 0.2641, 0.8393], ["O", 0.6016, 0.2117, 0.8072], ["B", 0.585, 0.1736, 0.7265], ["Y", 0.3363, 0.8865, 0.73], ["Y", 0.3204, 0.2097, 0.7212], ["Y", 0.5356, 0.5147, 0.9087], ["Y", 0.7197, 0.8498, 0.7251], ["N", 0.3247, 0.6402, 0.9607], ["O", 0.2893, 0.5742, 0.8081], ["O", 0.33, 0.9247, 0.9137], ["Y", 0.8795, 0.2004, 0.7043], ["O", 0.1051, 0.3386, 0.7018], ["O", 0.3385, 0.3544, 0.7572], ["N", 0.4982, 0.5441, 0.6368], ["N", 0.5949, 0.8099, 0.6387], ["Y", 0.65, 0.0156, 0.7828], ["O", 0.0863, 0.7953, 0.9029], ["B", 0.9885, 0.2443, 0.6438], ["O", 0.8885, 0.7017, 0.9597], ["O", 0.7284, 0.7614, 0.9165], ["Y", 0.516, 0.3501, 0.6497], ["O", 0.338, 0.1357, 0.6326], ["O", 0.0418, 0.4765, 0.9038], ["O", 0.1515, 0.3937, 0.7617], ["O", 0.8949, 0.4214, 0.7085], ["O", 0.5319, 0.6908, 0.7013], ["O", 0.918, 0.9134, 0.7603], ["O", 0.762, 0.9812, 0.6901], ["O", 0.3716, 0.5697, 0.9165], ["Y", 0.0235, 0.8153, 0.7291], ["Y", 0.2503, 0.224, 0.9388], ["B", 0.2545, 0.7799, 0.8558], ["O", 0.8214, 0.7404, 0.7077], ["Y", 0.6221, 0.0201, 0.6609], ["N", 0.0036, 0.5237, 0.7873], ["O", 0.5154, 0.2864, 0.9223], ["O", 0.6489, 0.3363, 0.9634], ["O", 0.1305, 0.7186, 0.7056], ["N", 0.6302, 0.9654, 0.9714], ["Y", 0.5324, 0.1064, 0.8979], ["B", 0.7363, 0.7851, 0.8879], ["B", 0.7568, 0.4524, 0.8763], ["O", 0.3182, 0.2994, 0.8946], ["O", 0.1791, 0.8873, 0.6322], ["O", 0.798, 0.4907, 0.8487], ["O", 0.6199, 0.7144, 0.8715], ["N", 0.4225, 0.9608, 0.6363], ["N", 0.5482, 0.2767, 0.736], ["B", 0.4293, 0.7189, 0.6949], ["O", 0.3745, 0.3254, 0.6842], ["N", 0.8638, 0.2102, 0.6541], ["Y", 0.2213, 0.7269, 0.795], ["O", 0.5524, 0.0564, 0.7443], ["Y", 0.4109, 0.052, 0.8299], ["Y", 0.5066, 0.3165, 0.7836], ["Y", 0.9592, 0.8801, 0.9259], ["O", 0.1368, 0.8102, 0.9612], ["O", 0.0413, 0.0496, 0.9585], ["O", 0.6101, 0.7918, 0.7663], ["O", 0.1738, 0.8653, 0.7678]]}, "structure_after_r2scan": {"lattice_angstrom": [[9.567, 5.524, 0.0], [-9.567, 5.524, 0.0], [0.0, 0.0, 47.162]], "sites_fractional": [["Ga", 0.002, 0.507, 0.5966], ["Ga", 0.1639, 0.8355, 0.5921], ["Ga", 0.979, 0.9683, 0.5985], ["Ga", 0.1549, 0.3202, 0.5944], ["Ga", 0.331, 0.6609, 0.5931], ["Ga", 0.3254, 0.1601, 0.5925], ["Ga", 0.4965, 0.5022, 0.5949], ["Ga", 0.6659, 0.8284, 0.5987], ["Ga", 0.4896, 0.9906, 0.5958], ["Ga", 0.6666, 0.3274, 0.5954], ["Ga", 0.8366, 0.6805, 0.5959], ["Ga", 0.8261, 0.1658, 0.5963], ["N", 0.1682, 0.6681, 0.5818], ["N", 0.3322, 0.9987, 0.5792], ["N", 0.153, 0.1511, 0.5823], ["N", 0.3233, 0.4896, 0.5811], ["N", 0.4975, 0.8286, 0.5815], ["N", 0.4956, 0.3324, 0.5827], ["N", 0.6616, 0.6647, 0.5809], ["N", 0.8286, 0.9985, 0.5835], ["N", 0.6592, 0.1566, 0.5812], ["N", 0.8333, 0.505, 0.583], ["N", 0.0028, 0.8295, 0.5778], ["N", 0.9932, 0.3347, 0.5821], ["Ga", 0.1667, 0.6669, 0.5398], ["Ga", 0.3339, 0.9997, 0.5389], ["Ga", 0.1637, 0.1631, 0.5405], ["Ga", 0.3323, 0.4983, 0.5397], ["Ga", 0.5009, 0.8336, 0.5404], ["Ga", 0.5001, 0.3341, 0.5404], ["Ga", 0.6665, 0.6673, 0.5401], ["Ga", 0.8325, 0.9995, 0.5414], ["Ga", 0.6659, 0.1646, 0.5401], ["Ga", 0.8339, 0.5022, 0.541], ["Ga", 0.0001, 0.8335, 0.5383], ["Ga", 0.9983, 0.3335, 0.5404], ["N", 0.0, 0.5, 0.5263], ["N", 0.1667, 0.8333, 0.5263], ["N", 0.0, 0.0, 0.5263], ["N", 0.1667, 0.3333, 0.5263], ["N", 0.3333, 0.6667, 0.5263], ["N", 0.3333, 0.1667, 0.5263], ["N", 0.5, 0.5, 0.5263], ["N", 0.6667, 0.8333, 0.5263], ["N", 0.5, 0.0, 0.5263], ["N", 0.6667, 0.3333, 0.5263], ["N", 0.8333, 0.6667, 0.5263], ["N", 0.8333, 0.1667, 0.5263], ["Ga", 0.0, 0.5, 0.4848], ["Ga", 0.1667, 0.8333, 0.4848], ["Ga", 0.0, 0.0, 0.4848], ["Ga", 0.1667, 0.3333, 0.4848], ["Ga", 0.3333, 0.6667, 0.4848], ["Ga", 0.3333, 0.1667, 0.4848], ["Ga", 0.5, 0.5, 0.4848], ["Ga", 0.6667, 0.8333, 0.4848], ["Ga", 0.5, 0.0, 0.4848], ["Ga", 0.6667, 0.3333, 0.4848], ["Ga", 0.8333, 0.6667, 0.4848], ["Ga", 0.8333, 0.1667, 0.4848], ["N", 0.1667, 0.6667, 0.4712], ["N", 0.3333, 1.0, 0.4712], ["N", 0.1667, 0.1667, 0.4712], ["N", 0.3333, 0.5, 0.4712], ["N", 0.5, 0.8333, 0.4712], ["N", 0.5, 0.3333, 0.4712], ["N", 0.6667, 0.6667, 0.4712], ["N", 0.8333, 1.0, 0.4712], ["N", 0.6667, 0.1667, 0.4712], ["N", 0.8333, 0.5, 0.4712], ["N", 0.0, 0.8333, 0.4712], ["N", 1.0, 0.3333, 0.4712], ["Ga", 0.1667, 0.6667, 0.4297], ["Ga", 0.3333, 1.0, 0.4297], ["Ga", 0.1667, 0.1667, 0.4297], ["Ga", 0.3333, 0.5, 0.4297], ["Ga", 0.5, 0.8333, 0.4297], ["Ga", 0.5, 0.3333, 0.4297], ["Ga", 0.6667, 0.6667, 0.4297], ["Ga", 0.8333, 1.0, 0.4297], ["Ga", 0.6667, 0.1667, 0.4297], ["Ga", 0.8333, 0.5, 0.4297], ["Ga", 0.0, 0.8333, 0.4297], ["Ga", 1.0, 0.3333, 0.4297], ["N", 0.0, 0.5, 0.4161], ["N", 0.1667, 0.8333, 0.4161], ["N", 0.0, 0.0, 0.4161], ["N", 0.1667, 0.3333, 0.4161], ["N", 0.3333, 0.6667, 0.4161], ["N", 0.3333, 0.1667, 0.4161], ["N", 0.5, 0.5, 0.4161], ["N", 0.6667, 0.8333, 0.4161], ["N", 0.5, 0.0, 0.4161], ["N", 0.6667, 0.3333, 0.4161], ["N", 0.8333, 0.6667, 0.4161], ["N", 0.8333, 0.1667, 0.4161], ["Ga", 0.0, 0.5, 0.3746], ["Ga", 0.1667, 0.8333, 0.3746], ["Ga", 0.0, 0.0, 0.3746], ["Ga", 0.1667, 0.3333, 0.3746], ["Ga", 0.3333, 0.6667, 0.3746], ["Ga", 0.3333, 0.1667, 0.3746], ["Ga", 0.5, 0.5, 0.3746], ["Ga", 0.6667, 0.8333, 0.3746], ["Ga", 0.5, 0.0, 0.3746], ["Ga", 0.6667, 0.3333, 0.3746], ["Ga", 0.8333, 0.6667, 0.3746], ["Ga", 0.8333, 0.1667, 0.3746], ["N", 0.1667, 0.6667, 0.3611], ["N", 0.3333, 1.0, 0.3611], ["N", 0.1667, 0.1667, 0.3611], ["N", 0.3333, 0.5, 0.3611], ["N", 0.5, 0.8333, 0.3611], ["N", 0.5, 0.3333, 0.3611], ["N", 0.6667, 0.6667, 0.3611], ["N", 0.8333, 1.0, 0.3611], ["N", 0.6667, 0.1667, 0.3611], ["N", 0.8333, 0.5, 0.3611], ["N", 0.0, 0.8333, 0.3611], ["N", 1.0, 0.3333, 0.3611], ["H", 0.3333, 1.0, 0.3394], ["H", 0.1667, 0.1667, 0.3394], ["H", 0.3333, 0.5, 0.3394], ["H", 0.5, 0.8333, 0.3394], ["H", 0.6667, 0.6667, 0.3394], ["H", 0.6667, 0.1667, 0.3394], ["H", 0.8333, 0.5, 0.3394], ["H", 0.0, 0.8333, 0.3394], ["H", 1.0, 0.3333, 0.3394], ["Ga", 0.9926, 0.4846, 0.9953], ["Ga", 0.1694, 0.8329, 0.0006], ["Ga", 0.0079, 0.0092, 0.9974], ["Ga", 0.1736, 0.3381, 0.0088], ["Ga", 0.3291, 0.6634, 0.9986], ["Ga", 0.3503, 0.1707, 0.0026], ["Ga", 0.4924, 0.4994, 0.9949], ["Ga", 0.6635, 0.8509, 0.9986], ["Ga", 0.5163, 0.9963, 0.0006], ["Ga", 0.6698, 0.3388, 0.0028], ["Ga", 0.8369, 0.6745, 0.9995], ["Ga", 0.836, 0.1781, 0.9986], ["N", 0.16, 0.6604, 0.0124], ["N", 0.3423, 0.9979, 0.0122], ["N", 0.178, 0.1694, 0.0127], ["N", 0.3392, 0.5039, 0.015], ["N", 0.493, 0.8248, 0.016], ["N", 0.5053, 0.3444, 0.0145], ["N", 0.6659, 0.6744, 0.0088], ["N", 0.8424, 0.0098, 0.012], ["N", 0.669, 0.1721, 0.0149], ["N", 0.8386, 0.5069, 0.0126], ["N", 0.0043, 0.8422, 0.0132], ["N", 0.0078, 0.3352, 0.0161], ["Ga", 0.1655, 0.6643, 0.0537], ["Ga", 0.3348, 0.9982, 0.0548], ["Ga", 0.1671, 0.1649, 0.0556], ["Ga", 0.3368, 0.5035, 0.0558], ["Ga", 0.4986, 0.8316, 0.0558], ["Ga", 0.5013, 0.3365, 0.0553], ["Ga", 0.6656, 0.6677, 0.0531], ["Ga", 0.8347, 0.0017, 0.0539], ["Ga", 0.6669, 0.167, 0.0556], ["Ga", 0.8358, 0.5017, 0.0544], ["Ga", 0.0004, 0.8346, 0.0546], ["Ga", 0.9991, 0.3342, 0.0564], ["N", 0.0, 0.5, 0.0686], ["N", 0.1667, 0.8333, 0.0686], ["N", 0.0, 0.0, 0.0686], ["N", 0.1667, 0.3333, 0.0686], ["N", 0.3333, 0.6667, 0.0686], ["N", 0.3333, 0.1667, 0.0686], ["N", 0.5, 0.5, 0.0686], ["N", 0.6667, 0.8333, 0.0686], ["N", 0.5, 0.0, 0.0686], ["N", 0.6667, 0.3333, 0.0686], ["N", 0.8333, 0.6667, 0.0686], ["N", 0.8333, 0.1667, 0.0686], ["Ga", 0.0, 0.5, 0.1101], ["Ga", 0.1667, 0.8333, 0.1101], ["Ga", 0.0, 0.0, 0.1101], ["Ga", 0.1667, 0.3333, 0.1101], ["Ga", 0.3333, 0.6667, 0.1101], ["Ga", 0.3333, 0.1667, 0.1101], ["Ga", 0.5, 0.5, 0.1101], ["Ga", 0.6667, 0.8333, 0.1101], ["Ga", 0.5, 0.0, 0.1101], ["Ga", 0.6667, 0.3333, 0.1101], ["Ga", 0.8333, 0.6667, 0.1101], ["Ga", 0.8333, 0.1667, 0.1101], ["N", 0.1667, 0.6667, 0.1237], ["N", 0.3333, 1.0, 0.1237], ["N", 0.1667, 0.1667, 0.1237], ["N", 0.3333, 0.5, 0.1237], ["N", 0.5, 0.8333, 0.1237], ["N", 0.5, 0.3333, 0.1237], ["N", 0.6667, 0.6667, 0.1237], ["N", 0.8333, 1.0, 0.1237], ["N", 0.6667, 0.1667, 0.1237], ["N", 0.8333, 0.5, 0.1237], ["N", 0.0, 0.8333, 0.1237], ["N", 1.0, 0.3333, 0.1237], ["Ga", 0.1667, 0.6667, 0.1652], ["Ga", 0.3333, 1.0, 0.1652], ["Ga", 0.1667, 0.1667, 0.1652], ["Ga", 0.3333, 0.5, 0.1652], ["Ga", 0.5, 0.8333, 0.1652], ["Ga", 0.5, 0.3333, 0.1652], ["Ga", 0.6667, 0.6667, 0.1652], ["Ga", 0.8333, 1.0, 0.1652], ["Ga", 0.6667, 0.1667, 0.1652], ["Ga", 0.8333, 0.5, 0.1652], ["Ga", 0.0, 0.8333, 0.1652], ["Ga", 1.0, 0.3333, 0.1652], ["N", 0.0, 0.5, 0.1788], ["N", 0.1667, 0.8333, 0.1788], ["N", 0.0, 0.0, 0.1788], ["N", 0.1667, 0.3333, 0.1788], ["N", 0.3333, 0.6667, 0.1788], ["N", 0.3333, 0.1667, 0.1788], ["N", 0.5, 0.5, 0.1788], ["N", 0.6667, 0.8333, 0.1788], ["N", 0.5, 0.0, 0.1788], ["N", 0.6667, 0.3333, 0.1788], ["N", 0.8333, 0.6667, 0.1788], ["N", 0.8333, 0.1667, 0.1788], ["Ga", 0.0, 0.5, 0.2203], ["Ga", 0.1667, 0.8333, 0.2203], ["Ga", 0.0, 0.0, 0.2203], ["Ga", 0.1667, 0.3333, 0.2203], ["Ga", 0.3333, 0.6667, 0.2203], ["Ga", 0.3333, 0.1667, 0.2203], ["Ga", 0.5, 0.5, 0.2203], ["Ga", 0.6667, 0.8333, 0.2203], ["Ga", 0.5, 0.0, 0.2203], ["Ga", 0.6667, 0.3333, 0.2203], ["Ga", 0.8333, 0.6667, 0.2203], ["Ga", 0.8333, 0.1667, 0.2203], ["N", 0.1667, 0.6667, 0.2339], ["N", 0.3333, 1.0, 0.2339], ["N", 0.1667, 0.1667, 0.2339], ["N", 0.3333, 0.5, 0.2339], ["N", 0.5, 0.8333, 0.2339], ["N", 0.5, 0.3333, 0.2339], ["N", 0.6667, 0.6667, 0.2339], ["N", 0.8333, 1.0, 0.2339], ["N", 0.6667, 0.1667, 0.2339], ["N", 0.8333, 0.5, 0.2339], ["N", 0.0, 0.8333, 0.2339], ["N", 1.0, 0.3333, 0.2339], ["H", 0.3333, 1.0, 0.2555], ["H", 0.1667, 0.1667, 0.2555], ["H", 0.3333, 0.5, 0.2555], ["H", 0.5, 0.8333, 0.2555], ["H", 0.6667, 0.6667, 0.2555], ["H", 0.6667, 0.1667, 0.2555], ["H", 0.8333, 0.5, 0.2555], ["H", 0.0, 0.8333, 0.2555], ["H", 1.0, 0.3333, 0.2555], ["N", 0.8729, 0.8151, 0.6264], ["O", 0.4518, 0.8837, 0.8075], ["Y", 0.7514, 0.7174, 0.7905], ["N", 0.3267, 0.7409, 0.8707], ["O", 0.0043, 0.5678, 0.9553], ["O", 0.7099, 0.4964, 0.6748], ["B", 0.1914, 0.2829, 0.7586], ["O", 0.3, 0.6861, 0.7514], ["O", 0.5613, 0.5202, 0.7906], ["O", 0.8878, 0.313, 0.97], ["B", 0.9333, 0.9629, 0.8548], ["N", 0.9816, 0.0521, 0.8332], ["Y", 0.5299, 0.8193, 0.8464], ["O", 0.5895, 0.0429, 0.8569], ["O", 0.8541, 0.0697, 0.7482], ["B", 0.3202, 0.996, 0.6343], ["B", 0.4799, 0.6587, 0.6367], ["O", 0.3376, 0.6328, 0.6345], ["B", 0.0112, 0.6935, 0.9581], ["Y", 0.2437, 0.6827, 0.919], ["Y", 0.9565, 0.7052, 0.8563], ["Y", 0.2561, 0.4124, 0.6671], ["O", 0.3194, 0.1321, 0.8024], ["O", 0.2289, 0.9821, 0.7132], ["Y", 0.8254, 0.3704, 0.9308], ["N", 0.1137, 0.2735, 0.6338], ["O", 0.436, 0.8357, 0.691], ["N", 0.1078, 0.1337, 0.7583], ["Y", 0.1118, 0.5154, 0.7258], ["B", 0.9603, 0.0442, 0.7559], ["O", 0.3887, 0.1471, 0.8692], ["Y", 0.1049, 0.9713, 0.7961], ["N", 0.6682, 0.3018, 0.6337], ["N", 0.1869, 0.823, 0.837], ["O", 0.2877, 0.5954, 0.6919], ["N", 0.0046, 0.4087, 0.8491], ["Y", 0.0691, 0.3718, 0.806], ["O", 0.035, 0.5486, 0.6364], ["B", 0.9243, 0.5583, 0.7724], ["B", 0.0297, 0.4414, 0.8757], ["N", 0.8507, 0.1602, 0.8087], ["O", 0.9288, 0.7765, 0.8173], ["N", 0.4304, 0.4683, 0.9557], ["B", 0.3036, 0.1675, 0.8878], ["O", 0.7253, 0.3128, 0.8837], ["Y", 0.7315, 0.7136, 0.6609], ["O", 0.3941, 0.1869, 0.9634], ["N", 0.7088, 0.1296, 0.9253], ["N", 0.201, 0.0503, 0.9055], ["B", 0.2122, 0.9239, 0.9068], ["Y", 0.2263, 0.7332, 0.6587], ["O", 0.7673, 0.5387, 0.8965], ["B", 0.8552, 0.0436, 0.8198], ["Y", 0.8432, 0.4032, 0.6589], ["Y", 0.4072, 0.5732, 0.7705], ["Y", 0.7321, 0.4749, 0.7194], ["O", 0.7319, 0.9077, 0.8175], ["B", 0.5228, 0.2744, 0.9502], ["N", 0.8823, 0.8704, 0.8763], ["B", 0.3772, 0.5622, 0.946], ["O", 0.6447, 0.1695, 0.698], ["N", 0.8486, 0.6061, 0.7591], ["B", 0.6743, 0.0461, 0.9472], ["Y", 0.7631, 0.2603, 0.8384], ["O", 0.6015, 0.197, 0.8052], ["B", 0.5832, 0.1625, 0.7244], ["Y", 0.3369, 0.8783, 0.7303], ["Y", 0.316, 0.1954, 0.721], ["Y", 0.5355, 0.5136, 0.9083], ["Y", 0.7173, 0.8402, 0.7252], ["N", 0.3246, 0.6404, 0.96], ["O", 0.2867, 0.5614, 0.8065], ["O", 0.332, 0.9232, 0.9138], ["Y", 0.8651, 0.1909, 0.7091], ["O", 0.0807, 0.3282, 0.6989], ["O", 0.3372, 0.3413, 0.7568], ["N", 0.4932, 0.5321, 0.6366], ["N", 0.5964, 0.7976, 0.6381], ["Y", 0.6499, 0.0112, 0.7833], ["O", 0.0883, 0.7935, 0.903], ["B", 0.9783, 0.2184, 0.6391], ["O", 0.8884, 0.701, 0.9596], ["O", 0.7296, 0.7558, 0.9162], ["Y", 0.5135, 0.3429, 0.651], ["O", 0.3379, 0.1296, 0.6322], ["O", 0.0405, 0.474, 0.9025], ["O", 0.1484, 0.3788, 0.7601], ["O", 0.8846, 0.4098, 0.7108], ["O", 0.528, 0.6816, 0.7027], ["O", 0.9165, 0.9014, 0.7607], ["O", 0.7643, 0.9844, 0.6916], ["O", 0.3746, 0.571, 0.916], ["Y", 0.0236, 0.8064, 0.7285], ["Y", 0.2457, 0.2234, 0.9379], ["B", 0.2525, 0.7784, 0.855], ["O", 0.8218, 0.7364, 0.7071], ["Y", 0.6189, 0.9992, 0.6602], ["N", 0.0082, 0.5158, 0.7831], ["O", 0.524, 0.2873, 0.9217], ["O", 0.6494, 0.3418, 0.9636], ["O", 0.1266, 0.7065, 0.7055], ["N", 0.6336, 0.971, 0.9714], ["Y", 0.5332, 0.1031, 0.8976], ["B", 0.7381, 0.7779, 0.8876], ["B", 0.7516, 0.445, 0.876], ["O", 0.3226, 0.2986, 0.8943], ["O", 0.1821, 0.8795, 0.6324], ["O", 0.7794, 0.4827, 0.848], ["O", 0.6209, 0.7063, 0.8713], ["N", 0.4265, 0.9586, 0.6357], ["N", 0.5431, 0.2611, 0.7348], ["B", 0.4228, 0.7049, 0.6959], ["O", 0.3622, 0.3142, 0.6847], ["N", 0.8404, 0.1727, 0.6398], ["Y", 0.2237, 0.7177, 0.7947], ["O", 0.5608, 0.047, 0.7418], ["Y", 0.4101, 0.0437, 0.8301], ["Y", 0.5047, 0.3041, 0.7828], ["Y", 0.9603, 0.8788, 0.9256], ["O", 0.1368, 0.8147, 0.9611], ["O", 0.0414, 0.0494, 0.9582], ["O", 0.6088, 0.7814, 0.7664], ["O", 0.1749, 0.8549, 0.767]]}, "definitions": "The barrier for holes is the channel's valence edge less the insulator's, and that for electrons is the insulator's conduction edge less the channel's. By our own rule, the glass's valence edge passes over one filled level for every 20 anions, which in oxides usually puts it 0.2 to 0.7 eV under the highest, and with nitrogen can put it further. Its conduction edge passes over up to as many empty levels that are spread over fewer than ten atoms.", "run_times": ["r²SCAN and HSE06 on the channel's crystal (4 atoms): 11 s on 16 vCPUs (Intel Xeon).", "melt, quench and vibrations of the glass with PET-MAD, 6 runs (115 atoms): 1,959 to 2,576 s each on 4 vCPUs (AMD EPYC).", "r²SCAN relaxation of the glass in the DFT code, 6 runs (115 atoms): 217 to 849 s each on 16 vCPUs (Intel Xeon).", "levels of the glass in the DFT code, once with HSE06 and twice with dielectric-dependent PBE0, 6 runs (115 atoms): 375 to 1,295 s each on 16 vCPUs (Intel Xeon).", "melt and quench of the insulator on the channel with PET-MAD, 10 runs (291 atoms): 919 to 2,145 s each on 16 vCPUs (AMD EPYC).", "r²SCAN relaxation of the stack in the DFT code, 10 runs (381 atoms): 495 to 1,134 s each on 16 vCPUs (Intel Xeon)."]}